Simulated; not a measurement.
{"material": "amorphous Si₈₇Al₁₃ oxynitride with 61% N", "nominal_atomic_percent": {"Al": 5.24, "N": 36.43, "O": 23.29, "Si": 35.04}, "how_its_cells_were_made": "The learned potential PET-MAD-S 1.6 cooled 6 melts of about 103 atoms (starting temperature 3700 to 4200 K) at 82 to 92 K/ps, with its pressure corrected to DFT's, to 45% of their starting temperature, and then to 300 K in a few ps. VASP, in r²SCAN+rVV10 without spin, then relaxed each glass's atoms and volume at 0 K. Springs kept the hot anions from pairing. So fast a quench leaves more disorder than a real glass has, and the composition may really crystallise or unmix.", "cell": "Number 5 of 6. One cell's values scatter about the glass's.", "atoms_in_the_cell": {"Al": 6, "N": 38, "O": 24, "Si": 36}, "structure": {"method": "A learned potential's quench, last relaxed in r²SCAN+rVV10 by our DFT code.", "cubic_cell_side_angstrom": 10.602, "positions_angstrom": {"Al": [[3.73, 8.25, 0.83], [0.27, 7.17, 6.39], [3.86, 1.43, 7.38], [2.49, 5.03, 7.42], [4.33, 10.13, 4.59], [9.22, 2.95, 2.23]], "N": [[6.14, 3.99, 4.82], [3.41, 5.66, 8.92], [9.15, 3.84, 3.92], [6.43, 6.63, 8.95], [3.28, 1.96, 1.79], [8.47, 3.11, 6.64], [5.27, 4.2, 2.13], [7.5, 10.18, 2.27], [3.31, 9.96, 2.98], [5.89, 2.61, 7.1], [1.11, 5.81, 10.54], [4.66, 0.16, 8.53], [9.64, 6.71, 5.0], [0.9, 10.22, 9.35], [3.21, 8.84, 5.17], [9.32, 5.7, 9.91], [7.23, 1.49, 4.69], [4.42, 0.99, 5.69], [0.33, 7.35, 8.23], [7.3, 4.02, 9.36], [0.3, 9.04, 6.46], [2.81, 4.05, 0.83], [7.24, 1.6, 9.12], [2.55, 8.85, 7.82], [4.72, 7.85, 7.32], [8.67, 9.13, 8.39], [8.6, 9.5, 5.02], [6.72, 9.8, 10.18], [1.08, 2.34, 2.98], [0.93, 5.0, 3.94], [4.24, 6.34, 0.56], [0.73, 10.02, 3.97], [7.37, 7.7, 6.29], [9.47, 1.19, 2.66], [6.84, 10.58, 7.08], [9.65, 6.15, 2.13], [2.16, 6.46, 6.08], [7.12, 6.03, 0.92]], "O": [[5.31, 8.51, 1.59], [6.03, 9.79, 4.42], [10.39, 1.97, 8.24], [0.57, 3.05, 5.78], [7.84, 2.28, 1.11], [5.69, 5.47, 6.77], [0.95, 10.59, 1.46], [7.82, 7.58, 3.24], [2.33, 1.71, 8.12], [3.62, 5.13, 4.2], [9.94, 0.93, 5.85], [1.19, 2.04, 10.54], [1.96, 8.25, 0.64], [0.83, 4.8, 8.0], [3.62, 3.86, 6.64], [5.59, 6.34, 3.17], [9.15, 0.04, 0.1], [4.35, 8.29, 9.73], [5.31, 0.52, 1.53], [5.28, 2.77, 0.02], [10.36, 3.79, 1.21], [3.22, 10.26, 0.34], [1.95, 7.38, 3.46], [8.65, 8.19, 0.6]], "Si": [[8.28, 7.75, 4.81], [2.26, 6.02, 4.37], [7.92, 9.28, 6.93], [4.71, 6.67, 9.4], [4.1, 9.19, 8.37], [7.41, 10.49, 3.98], [2.76, 5.44, 10.52], [0.24, 5.93, 9.04], [8.38, 9.33, 9.99], [10.28, 10.04, 5.33], [8.27, 7.09, 1.73], [9.93, 5.61, 3.75], [5.16, 4.84, 3.7], [7.36, 2.91, 7.99], [1.79, 2.73, 1.31], [3.72, 0.38, 1.74], [6.07, 1.12, 6.0], [10.29, 5.36, 0.73], [1.08, 1.35, 9.06], [7.59, 5.66, 9.85], [4.27, 3.2, 1.22], [0.51, 3.38, 4.21], [6.18, 9.79, 1.22], [6.17, 6.93, 7.24], [0.47, 0.67, 2.83], [2.2, 9.01, 3.84], [0.86, 8.97, 8.09], [6.88, 2.69, 10.36], [3.14, 7.9, 6.51], [6.36, 0.18, 8.78], [7.74, 3.14, 4.97], [5.21, 3.99, 6.33], [1.61, 9.77, 0.25], [10.02, 2.3, 6.71], [5.56, 5.86, 1.6], [8.52, 0.62, 1.44]]}}, "density": {"method": "The volume that VASP's r²SCAN+rVV10 gave after the learned potential's quench.", "known_error": "It was 4% from the measured density (root mean square) in 45 oxide glasses and dense films.", "g_per_cm3": 2.91}, "thermal_conductivity": {"method": "Calculated by the harmonic theory of Allen and Feldman, in r²SCAN+rVV10 without spin, by our plane-wave PAW DFT code. That relaxed the cell's atoms again at its volume, to 0.003 eV/Å, and found its force constants by perturbation theory, at 500 eV and Γ. They were interpolated to 4×4×4 wavevectors, with the long-ranged forces of the Born charges. A mode's diffusivity sums its couplings to the others by the heat flux, and we gave that sum's delta function a Gaussian's standard deviation of 1.7 meV, which is four spacings of the lower half of the modes. The modes have Bose–Einstein statistics, and the structure is frozen at every temperature. Anharmonicity, the long free paths of sound waves, any electrons' heat and a film's interfaces are left out.", "known_error": "It usually reads low, and it failed its check on films. For about 55 bulk oxide glasses at room temperature, it gave a median 0.8 of the measured value, and 0.65 to 1.1 for eight in ten. About a quarter of those were measured as diffusivities, which we multiplied by our own heat capacities. For 19 oxide and nitride films the median was 0.8 too, but that range was 0.5 to 1.6, and it predicted the changes between one laboratory's films no better than assuming none. In–Zn and In–Ga–Zn oxides read 0.45 to 0.75, and no oxide of Hf or Zr could be checked. Other temperatures are nearly unchecked, and the cold values can be much lower still, as Si₃N₄'s was at 100 K.", "at_300_k_w_per_m_k": 1.26, "along_x_y_and_z_at_300_k_w_per_m_k": [1.27, 1.16, 1.36], "by_temperature_w_per_m_k": {"100 K": 0.466, "150 K": 0.749, "200 K": 0.97, "250 K": 1.14, "300 K": 1.26, "400 K": 1.44, "500 K": 1.54, "600 K": 1.61}}, "dielectric_response": {"method": "Perturbation theory in r²SCAN+rVV10 by our DFT code, on a shifted 2×2×2 mesh, with the ions' part from the harmonic modes at Γ. One soft mode can dominate that part in a cell.", "known_error": "These weren't themselves checked against measurements. In 356 oxide cells both constants were a median 2% above those of a method in VASP, whose static constant erred by about 25% against measured oxides. That one was 1.6 to 1.8 times too high for five of nine films with much La or Zr, and only 0.4 to 0.6 of the four highest measured constants, those of Nb₂O₅, SrTa₂O₆, LaLuO₃ and a bismuth borate.", "electronic_dielectric_constant": 3.45, "static_dielectric_constant": 8.25, "mean_born_charges_e": {"Al": 2.75, "N": -2.31, "O": -1.94, "Si": 3.27}}, "run_times": ["r²SCAN+rVV10 relaxation, perturbation theory with a field and Allen–Feldman sums in our DFT code (104 atoms): 424 s on 16 vCPUs (AMD EPYC)."]}